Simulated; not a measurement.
{"formula": "CuZr2Se4", "space_group": "Fd-3m", "property": "electric field gradients and quadrupole couplings", "method": {"name": "r²SCAN", "program": "dft", "known_error": "In our tests on 74 crystals, 83 quadrupole couplings of various elements lay typically 10% from the measured ones, and within 25% four times in five, though small ones can be far off."}, "notes": ["The gradients are for atoms at rest. Vzz is the tensor's principal value of largest size. A coupling is the size of eQVzz/h, for the isotope's tabulated quadrupole moment Q (Stone, IAEA, INDC(NDS)-0833, 2021)."], "caution": "Some of these results are doubtful; see the notes after them.", "structure": {"origin_choice": 2, "cell": {"a": 10.904}, "sites": [["Cu", "8a", 0.125, 0.125, 0.125], ["Zr", "16d", 0.5, 0.5, 0.5], ["Se", "32e", 0.2513, 0.2513, 0.2513]], "relaxed_in": "r²SCAN", "starting_structure": "a guess, made by putting other elements into another crystal's structure, and relaxing or resizing it with learned potentials"}, "values": {"sites": {"Cu": {"Vzz_1e21_V_per_m2": 0.0}, "Zr": {"Vzz_1e21_V_per_m2": 2.38, "asymmetry": 0.0, "Vzz_axis": "along ⟨111⟩", "isotope": "91Zr", "quadrupole_coupling_size_MHz": 10.1, "highest_NQR_line_MHz": 3.03}, "Se": {"Vzz_1e21_V_per_m2": 5.0, "asymmetry": 0.0}}}, "ground_state": {"method": "r²SCAN", "program": "dft", "energy_above_hull_meV_per_atom": 54, "magnetic_order": "none"}, "notes_on_the_results": {"notes": ["Among the atoms of Zr, Vzz lies along 4 different directions.", "At Se, a coarser mesh of k-points may change the gradient by up to a quarter, or by 0.04 × 10²¹ V/m² where it is small."]}, "run_times": {"this_property": ["r²SCAN single point with electric field gradients (14 atoms, 9×9×9 k-mesh): 9 s on 16 vCPUs (AMD EPYC).", "r²SCAN single point with electric field gradients (14 atoms, 7×7×7 k-mesh): 24 s on 4 vCPUs (AMD EPYC).", "Together these used 4.0 vCPU-minutes."]}}